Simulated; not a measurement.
{"formula": "Y2Fe9Al8", "space_group": "R-3m", "property": "relaxed structure and formation energy", "method": {"name": "r²SCAN", "program": "dft", "known_error": "On magnetic metals in our tests, it missed measured formation enthalpies by 0.08 eV per atom and volumes by 2% on average. Its competing phases and elements may have used any of our builds. Put on one zero, their energies agreed within 0.13 meV per atom in nine of ten, but about one magnetic run in fifty ended in another state."}, "notes": ["A learned potential took the relaxation's first steps, and DFT finished it. No distortion of lower symmetry was looked for, except any that an order of spins or orbitals brings, so the crystal may be unstable against one.", "The hull is built from a list of measured and predicted phases of these elements, in the same method. Most of those were relaxed by a learned potential and then loosely by DFT, which in a few left the potential's cell as it was.", "In our tests the cohesive energies of 22 transition metals missed by 0.4 eV per atom on average, and a compound carries its elements' errors in proportion.", "The states at the Fermi level are averaged over about 0.1 eV.", "A label such as Fe1 counts that element's sites, in the structure's order.", "The formation energy is relative to hcp Y (ferromagnetic in r²SCAN, unlike the real metal; the moments lower that metal by about 40 meV per Y atom), ferromagnetic bcc Fe and fcc Al.", "Our list of phases has no other structure of this formula, so none was compared.", "r²SCAN puts the magnetic metals Cr, Fe and Co too low in energy beside many of their compounds, so one that has been made can seem unstable, most of all where that element is among its competing phases. In our tests, the formation energies of CoSb, Co₂P, Zr₂Co, HfCo₂, FeGe, FeSi and Cr₃Si lay about 0.1 to 0.2 eV per atom above measured ones, but those of Pt's alloys with Cr or Fe (CrPt₃, FePt, FePt₃ and Fe₃Pt) lay about as far below.", "r²SCAN can give a metal moments that are too large, or that the real one lacks, and can choose the wrong order."], "structure": {"cell": {"a": 8.723, "c": 12.625}, "sites": [["Y", "6c", 0, 0, 0.3571], ["Fe", "9d", 0.5, 0, 0.5], ["Fe", "18h", 0.1665, 0.8335, 0.1716], ["Al", "6c", 0, 0, 0.1173], ["Al", "18f", 0.312, 0, 0]], "relaxed_in": "r²SCAN", "before_relaxation": {"source": "a guess, made by putting other elements into another crystal's structure, and relaxing or resizing it with learned potentials", "space_group": "R-3m", "cell": {"a": 8.727, "c": 12.513}, "sites": [["Y", "6c", 0, 0, 0.355], ["Fe", "9d", 0.5, 0, 0.5], ["Fe", "18h", 0.1662, 0.8338, 0.1721], ["Al", "6c", 0, 0, 0.1165], ["Al", "18f", 0.3111, 0, 0]]}}, "values": {"formation_energy_eV_per_atom": -0.319, "energy_above_hull_meV_per_atom": 11, "cohesive_energy_eV_per_atom": 4.47, "band_gap_eV": 0.0, "states_at_fermi_level_per_eV_per_atom": 0.38, "unenhanced_sommerfeld_coefficient_mJ_per_K2_per_mol_of_atoms": 0.89, "density_g_per_cm3": 5.37, "volume_Å3_per_atom": 14.6, "magnetic_order": "ferromagnetic", "kind_of_order_is_decided_in_this_method": true, "net_moment_μB_per_formula_unit": 17.98, "dimensions_of_bonding": 3, "is_polar": false, "nearest_neighbours_Å": {"Fe–Al": 2.51, "Fe–Fe": 2.52, "Y–Al": 3.02}, "neighbours": {"Y": "7 Al (6 at 3.02 and 1 at 3.03 Å), 12 Fe at 3.06 to 3.48 Å and 1 Y at 3.61 Å", "Fe1": "6 Al (4 at 2.51 and 2 at 2.59 Å) and 4 Fe at 2.52 Å", "Fe2": "4 Fe at 2.52 Å, 5 Al (2 at 2.56, 1 at 2.61 and 2 at 2.62 Å) and 3 Y (1 at 3.06, 1 at 3.14 and 1 at 3.44 Å) [distorted icosahedron]", "Al1": "6 Fe (3 at 2.59 and 3 at 2.61 Å), 7 Al (1 at 2.96 and 6 at 3.10 Å) and 1 Y at 3.03 Å", "Al2": "6 Fe (2 at 2.51, 2 at 2.56 and 2 at 2.62 Å), 4 Al (2 at 2.72 and 2 at 3.10 Å) and 2 Y at 3.02 Å"}, "lowest_mixture_of_other_formulas": [{"formula": "Fe2Al", "space_group": "P-3m1", "share_of_atoms": 0.474, "formation_energy_eV_per_atom": -0.227, "structure_is_from": "Alexandria"}, {"formula": "YAl2", "space_group": "Fd-3m", "share_of_atoms": 0.316, "formation_energy_eV_per_atom": -0.581, "structure_is_from": "the Materials Project"}, {"formula": "Fe3Al", "space_group": "R-3m", "share_of_atoms": 0.21, "formation_energy_eV_per_atom": -0.188, "structure_is_from": "our own calculations"}], "energy_above_that_mixture_meV_per_atom": 11}, "notes_on_the_results": {"notes": ["The relaxed crystal is itself among the listed phases, one built by analogy with a form of Nd₂Fe₉Al₈."]}, "run_times": {"relaxation_and_ground_state": ["The learned potential PET-OMat, first guess at the structure, which DFT may not use (19 atoms): 8 s on 4 vCPUs (AMD EPYC).", "r²SCAN single point, 4 runs (19 atoms): from 10 s (112 k-points, light settings) to 45 s (112 k-points, spin-polarised, light settings) on 4 vCPUs (AMD EPYC), summing to 1.7 min.", "r²SCAN single point, 15 runs (spin-polarised): from 9 s (19 atoms, 128 k-points, light settings) to 36 s (19 atoms, 108 k-points, light settings) on 16 vCPUs, summing to 5.4 min.", "r²SCAN relaxation, 3 runs (spin-polarised): from 24 s (19 atoms, 175 k-points, 6 steps) to 2.8 min (38 atoms, 108 k-points, 7 steps) on 16 vCPUs (AMD EPYC), summing to 3.8 min.", "r²SCAN single point, 2 runs (19 atoms, spin-polarised, light settings): 17 s (108 k-points) and 20 s (128 k-points) on 16 vCPUs (AMD EPYC).", "r²SCAN single point with band energies (19 atoms, 400 k-points, bands at 98 k-points, spin-polarised): 32 s on 16 vCPUs (AMD EPYC).", "Together these used 2.9 vCPU-hours."]}}